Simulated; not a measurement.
{"formula": "Na4(SeO4)2·3H2O", "space_group": "Fdd2", "property": "band gap", "method": {"name": "HSE06, without phonons or spin–orbit coupling, but for the values that name the coupling", "program": "dft", "known_error": "In our tests on crystals other than halides to which it gave 4 to 6 eV, HSE06 missed 14 measured band gaps by 0.4 eV on average, nearly always too narrow, and 28 edges of absorption by as much, either way."}, "notes": ["Coordinates of k are in the reciprocal axes of the conventional cell."], "structure": {"cell": {"a": 8.61, "b": 35.125, "c": 6.745}, "sites": [["Na", "16b", 0.043, 0.2465, 0], ["Na", "16b", 0.0936, 0.3451, 0.8045], ["H", "16b", 0.0242, 0.0213, 0.4328], ["H", "16b", 0.0607, 0.1648, 0.7311], ["H", "16b", 0.0717, 0.1352, 0.8985], ["Se", "16b", 0.0109, 0.0619, 0.0634], ["O", "8a", 0, 0, 0.5228], ["O", "16b", 0.061, 0.3948, 0.5605], ["O", "16b", 0.1044, 0.0537, 0.2734], ["O", "16b", 0.1156, 0.2181, 0.2917], ["O", "16b", 0.1172, 0.3972, 0.0436], ["O", "16b", 0.1127, 0.3067, 0.1309]], "relaxed_in": "r²SCAN", "starting_structure": "a measured one from the Crystallography Open Database"}, "values": {"band_gap_eV": 5.94, "gap_type": "direct", "valence_top_at": "Γ", "conduction_bottom_at": "Γ", "least_direct_gap_eV": 5.94, "band_gap_with_spin_orbit_eV": 5.94}, "ground_state": {"method": "r²SCAN", "program": "dft", "energy_above_hull_meV_per_atom": 0, "band_gap_eV": 4.66, "magnetic_order": "none"}, "notes_on_the_results": {"notes": ["The valence bands are as high at a point near k = (0.25, 0, 0), to within 0.01 eV.", "Spin–orbit coupling doesn't change the gap in r²SCAN on this structure, and so is taken not to change HSE06's."]}, "run_times": {"this_property": ["HSE06 single point with band energies (46 atoms, 15 k-points, bands at 6 k-points): 72 s on 16 vCPUs (AMD EPYC).", "r²SCAN+SOC single point with band energies (46 atoms, 25 k-points, with a search for the band edges over many further k-points): 2.0 min on 16 vCPUs (AMD EPYC).", "Together these used 51 vCPU-minutes.", "Of these, the runs added for a study of the band edges with spin–orbit coupling (methods run: r²SCAN+SOC) used 31 vCPU-minutes.", "A calculation may also rest on runs that weren't added for it."]}}